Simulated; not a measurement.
{"formula": "Cr2GeC", "space_group": "P6_3/mmc", "property": "surface energy and work function", "of": {"face": "(1 0 -1 0)", "termination": "Ge (out of Cr2Ge), with 2 Cr (out of Cr2Ge) at 0.87 Å and 2 C at 1.75 Å beneath it as cut"}, "method": {"name": "r²SCAN on a slab", "program": "dft", "known_error": "In our r²SCAN tests on four faces of Fe and Ni, work functions were 0.25 to 1.0 eV too low, and Fe's mean surface energy matched measurement; other magnets' are untested."}, "notes": ["The slab was started in the crystal's magnetic order, and no other was tried at the face.", "The surface stress is rough: in our test on one face of a metal, it went from 0.8 to 1.9 N/m with the mesh and the thickness.", "The moments are sizes, for each element's outermost atoms, however deep those lie. Each is within a sphere whose radius is about 0.4 of its atom's shortest bond, so a change in that bond at the face changes the value by that alone.", "The cut isn't flat, but goes round some atoms.", "The cut breaks 33.0 Cr–Cr (2.69 to 3.02 Å), 11.0 Cr–C (2.02 Å) and 11.0 Cr–Ge (2.64 Å) bonds per nm², for the two new faces together.", "The slab is bare and stoichiometric. A learned potential (PET-OMat) chose its cut and starting positions, from which r²SCAN relaxed it. A reconstruction may have been missed, and no other thickness was tried.", "The remaining notes are on the crystal's structure and ground state.", "r²SCAN can give a metal moments that are too large, or that the real one lacks, and can choose the wrong order."], "values": {"surface_energy_J_per_m2": 1.6, "work_function_eV": 4.36, "tensile_surface_stress_averaged_over_directions_N_per_m": 2.2, "outer_atoms_move_out_from_slab_middle_A": {"Ge": -0.25}, "moment_within_spheres_of_topmost_atoms_μB": {"Cr": 2.37}, "their_moment_within_spheres_in_the_crystal_μB": {"Cr": 1.94}}, "structure": {"cell": {"a": 3.024, "c": 12.039}, "sites": [["Cr", "4f", "1/3", "2/3", 0.585], ["Ge", "2c", "1/3", "2/3", 0.25], ["C", "2a", 0, 0, 0]], "relaxed_in": "r²SCAN", "starting_structure": "a calculated one from the Materials Project", "slab": {"atoms": 32, "thickness_A": 10.5, "surface_cell": {"a": 3.02, "b": 12.04, "gamma": 90.0}}}, "ground_state": {"method": "r²SCAN", "program": "dft", "energy_above_hull_meV_per_atom": 0, "magnetic_order": "antiferromagnetic"}, "run_times": {"this_property": ["The learned potential PET-OMat, first guess at the structure, which DFT may not use (8 atoms): 9 s on 4 vCPUs (AMD EPYC).", "The learned potential PET-OMat, screening and relaxations of candidate slabs, 3 runs (at most 96 atoms): from 34 s (1 face) to 4.0 min (13 faces) on 16 vCPUs, summing to 5.6 min.", "r²SCAN relaxation in a fixed cell, 5 runs (spin-polarised, cell with vacuum): from 18 s (8 atoms, 144 k-points, 6 steps) to 5.7 min (40 atoms, 36 k-points, 7 steps) on 16 vCPUs, summing to 9.8 min.", "r²SCAN single point, 7 runs (spin-polarised): from 16 s (8 atoms, 1,944 k-points) to 4.7 min (40 atoms, 90 k-points, cell with vacuum) on 16 vCPUs (AMD EPYC), summing to 12 min.", "r²SCAN single point, 2 runs (8 atoms, 324 k-points, spin-polarised, cell with vacuum): 42 to 45 s each on 4 vCPUs (AMD EPYC).", "Together these used 7.3 vCPU-hours.", "These runs were for 5 cuts of its faces together."]}}